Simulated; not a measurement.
{"material": "amorphous Al₀.₅Y₀.₅O₁.₂₉N₀.₁₄ on GaN", "family": "amorphous insulators on GaN and silicon carbide", "design": {"channel": "GaN", "host": "Al", "guest": "Y", "share": 0.5, "nitrogen": 0.1}, "what": "one periodic stack of amorphous Al₀.₅Y₀.₅O₁.₂₉N₀.₁₄ and GaN(0001), with two interfaces", "formula": "Al24Ga120Y24H18N128O69", "method": "Quenched from the melt with the learned potential PET-MAD, and partly relaxed in r²SCAN with the channel's inner planes held. The barriers use this stack's line-up, HSE06 edges for the channel, and dielectric-dependent PBE0 edges for the vibrating glass. The channel is two mirrored halves, whose backs are capped with hydrogen and face each other across a gap.", "check_against_measurements": {"summary": "Barriers for holes were compared with 18 photoemission values from three groups, mostly of simple oxides on GaN. A change of insulator within one group's values was 0.63 eV off, against 1.03 eV for predicting no change, but among the metal oxides alone it was hardly better than predicting no change. Barriers for electrons failed the same check (1.6 eV off, no better than no change), and oxynitrides, the interface's own dipole and the other properties are unchecked.", "properties": {"barrier for holes": {"bar": "missed, with an error in a change of 0.63 eV, where 0.5 was allowed and predicting no change gives 1.03", "least_change_taken_as_resolved": "0.65 eV"}}, "failed": {"barrier for electrons": "an error in a change of 1.63 eV, against a bar of 0.50 and 1.60 for predicting no change"}}, "known_limit": "Against 12 measured cases on GaN and SiC, ten of this method's conduction edges were within about 0.8 eV, as often high as low. MgO's was about 3 eV too low, and that of an oxide of Al and Ti 1.5 eV too high. So a change in the barrier for electrons between insulators was no better than predicting none.", "caveats": ["By our own rule, a cell is partly crystallised if its cations' strongest Bragg peak is over half a perfect crystal's. Glassy ones have 0.15 to 0.4 of it, and some lie between.", "The hybrid's gaps of these glasses can miss those of real films by about 2 eV either way. Silica's is 9.9 eV against a measured 8.9 (Afanas'ev and Stesmans, 2000), and MgO's barriers on GaN are 2.3 eV for holes and 0.1 for electrons, against a measured 1.2 and 2.8 (Supardan and colleagues, 2019)."], "against_photoemission": "This very pair wasn't compared. In the check's Al₂O₃ on GaN, the insulator's conduction edge over the channel's valence edge is 0.13 eV above the median of 3 series of measurements (whose values span 0.8 eV), and the barrier for holes is within 0.1 eV of the median of 2 series of measurements (whose values span 0.8 eV). In the check's Al₀.₆₄Ti₀.₃₆O₁.₆₈ on GaN, the insulator's conduction edge over the channel's valence edge is 1.55 eV above one group's measured value, and the barrier for holes is 0.66 eV above one group's measured value. Nitrogen moves the valence edge, and this design may miss by another amount.", "quench_ps": 13.8, "partly_crystallised": false, "strongest_bragg_peak_of_the_cations": 0.258, "barriers_ev": {"electrons": 1.626, "holes": 0.703}, "r2scan_gap_at_one_k_point_ev": 1.877, "largest_force_left_ev_angstrom": 0.043, "structure_from_learned_potential": {"lattice_angstrom": [[9.567, 5.524, 0.0], [-9.567, 5.524, 0.0], [0.0, 0.0, 46.166]], "sites_fractional": [["Ga", 0.0046, 0.5075, 0.6055], ["Ga", 0.1703, 0.8384, 0.6093], ["Ga", 0.9974, 0.002, 0.6082], ["Ga", 0.1733, 0.3353, 0.6088], ["Ga", 0.3308, 0.6677, 0.6086], ["Ga", 0.3349, 0.1687, 0.6072], ["Ga", 0.4988, 0.4994, 0.6103], ["Ga", 0.6643, 0.8325, 0.6087], ["Ga", 0.5014, 0.0018, 0.606], ["Ga", 0.668, 0.3323, 0.6056], ["Ga", 0.8246, 0.6602, 0.6074], ["Ga", 0.8317, 0.1635, 0.6049], ["N", 0.1699, 0.6727, 0.5934], ["N", 0.3346, 0.0022, 0.5935], ["N", 0.1664, 0.1659, 0.5939], ["N", 0.3344, 0.5032, 0.5946], ["N", 0.4977, 0.8324, 0.5942], ["N", 0.5014, 0.3352, 0.5938], ["N", 0.662, 0.6663, 0.5941], ["N", 0.8305, 0.9952, 0.5928], ["N", 0.6667, 0.1667, 0.5923], ["N", 0.8349, 0.5006, 0.5927], ["N", 0.9977, 0.8315, 0.5958], ["N", 0.0033, 0.3357, 0.5952], ["Ga", 0.168, 0.6683, 0.5513], ["Ga", 0.3331, 0.0002, 0.5514], ["Ga", 0.1665, 0.1664, 0.5516], ["Ga", 0.334, 0.5006, 0.5521], ["Ga", 0.4998, 0.8327, 0.5516], ["Ga", 0.4999, 0.334, 0.5516], ["Ga", 0.6655, 0.6665, 0.5519], ["Ga", 0.8328, 0.9982, 0.551], ["Ga", 0.6664, 0.1667, 0.5505], ["Ga", 0.8335, 0.5005, 0.5508], ["Ga", 0.9998, 0.8331, 0.5525], ["Ga", 0.0013, 0.3338, 0.5517], ["N", 0.0, 0.5, 0.5376], ["N", 0.1667, 0.8333, 0.5376], ["N", 0.0, 0.0, 0.5376], ["N", 0.1667, 0.3333, 0.5376], ["N", 0.3333, 0.6667, 0.5376], ["N", 0.3333, 0.1667, 0.5376], ["N", 0.5, 0.5, 0.5376], ["N", 0.6667, 0.8333, 0.5376], ["N", 0.5, 0.0, 0.5376], ["N", 0.6667, 0.3333, 0.5376], ["N", 0.8333, 0.6667, 0.5376], ["N", 0.8333, 0.1667, 0.5376], ["Ga", 0.0, 0.5, 0.4952], ["Ga", 0.1667, 0.8333, 0.4952], ["Ga", 0.0, 0.0, 0.4952], ["Ga", 0.1667, 0.3333, 0.4952], ["Ga", 0.3333, 0.6667, 0.4952], ["Ga", 0.3333, 0.1667, 0.4952], ["Ga", 0.5, 0.5, 0.4952], ["Ga", 0.6667, 0.8333, 0.4952], ["Ga", 0.5, 0.0, 0.4952], ["Ga", 0.6667, 0.3333, 0.4952], ["Ga", 0.8333, 0.6667, 0.4952], ["Ga", 0.8333, 0.1667, 0.4952], ["N", 0.1667, 0.6667, 0.4814], ["N", 0.3333, 1.0, 0.4814], ["N", 0.1667, 0.1667, 0.4814], ["N", 0.3333, 0.5, 0.4814], ["N", 0.5, 0.8333, 0.4814], ["N", 0.5, 0.3333, 0.4814], ["N", 0.6667, 0.6667, 0.4814], ["N", 0.8333, 1.0, 0.4814], ["N", 0.6667, 0.1667, 0.4814], ["N", 0.8333, 0.5, 0.4814], ["N", 0.0, 0.8333, 0.4814], ["N", 1.0, 0.3333, 0.4814], ["Ga", 0.1667, 0.6667, 0.439], ["Ga", 0.3333, 1.0, 0.439], ["Ga", 0.1667, 0.1667, 0.439], ["Ga", 0.3333, 0.5, 0.439], ["Ga", 0.5, 0.8333, 0.439], ["Ga", 0.5, 0.3333, 0.439], ["Ga", 0.6667, 0.6667, 0.439], ["Ga", 0.8333, 1.0, 0.439], ["Ga", 0.6667, 0.1667, 0.439], ["Ga", 0.8333, 0.5, 0.439], ["Ga", 0.0, 0.8333, 0.439], ["Ga", 1.0, 0.3333, 0.439], ["N", 0.0, 0.5, 0.4251], ["N", 0.1667, 0.8333, 0.4251], ["N", 0.0, 0.0, 0.4251], ["N", 0.1667, 0.3333, 0.4251], ["N", 0.3333, 0.6667, 0.4251], ["N", 0.3333, 0.1667, 0.4251], ["N", 0.5, 0.5, 0.4251], ["N", 0.6667, 0.8333, 0.4251], ["N", 0.5, 0.0, 0.4251], ["N", 0.6667, 0.3333, 0.4251], ["N", 0.8333, 0.6667, 0.4251], ["N", 0.8333, 0.1667, 0.4251], ["Ga", 0.0, 0.5, 0.3827], ["Ga", 0.1667, 0.8333, 0.3827], ["Ga", 0.0, 0.0, 0.3827], ["Ga", 0.1667, 0.3333, 0.3827], ["Ga", 0.3333, 0.6667, 0.3827], ["Ga", 0.3333, 0.1667, 0.3827], ["Ga", 0.5, 0.5, 0.3827], ["Ga", 0.6667, 0.8333, 0.3827], ["Ga", 0.5, 0.0, 0.3827], ["Ga", 0.6667, 0.3333, 0.3827], ["Ga", 0.8333, 0.6667, 0.3827], ["Ga", 0.8333, 0.1667, 0.3827], ["N", 0.1667, 0.6667, 0.3689], ["N", 0.3333, 1.0, 0.3689], ["N", 0.1667, 0.1667, 0.3689], ["N", 0.3333, 0.5, 0.3689], ["N", 0.5, 0.8333, 0.3689], ["N", 0.5, 0.3333, 0.3689], ["N", 0.6667, 0.6667, 0.3689], ["N", 0.8333, 1.0, 0.3689], ["N", 0.6667, 0.1667, 0.3689], ["N", 0.8333, 0.5, 0.3689], ["N", 0.0, 0.8333, 0.3689], ["N", 1.0, 0.3333, 0.3689], ["H", 0.3333, 1.0, 0.3468], ["H", 0.1667, 0.1667, 0.3468], ["H", 0.3333, 0.5, 0.3468], ["H", 0.5, 0.8333, 0.3468], ["H", 0.6667, 0.6667, 0.3468], ["H", 0.6667, 0.1667, 0.3468], ["H", 0.8333, 0.5, 0.3468], ["H", 0.0, 0.8333, 0.3468], ["H", 1.0, 0.3333, 0.3468], ["Ga", 0.0002, 0.4991, 0.9982], ["Ga", 0.1644, 0.8335, 0.003], ["Ga", 0.9974, 0.996, 0.9976], ["Ga", 0.1655, 0.3323, 0.9962], ["Ga", 0.3327, 0.6655, 0.001], ["Ga", 0.3341, 0.1662, 0.9991], ["Ga", 0.5017, 0.5004, 0.0076], ["Ga", 0.6637, 0.8333, 0.9996], ["Ga", 0.496, 0.998, 0.0004], ["Ga", 0.6713, 0.3371, 0.0009], ["Ga", 0.8389, 0.6674, 0.9985], ["Ga", 0.8335, 0.1639, 0.9999], ["N", 0.1648, 0.6641, 0.0142], ["N", 0.3344, 0.0031, 0.0146], ["N", 0.1651, 0.1652, 0.0119], ["N", 0.332, 0.4977, 0.0136], ["N", 0.4984, 0.8328, 0.0143], ["N", 0.5005, 0.3322, 0.0143], ["N", 0.6691, 0.6679, 0.0137], ["N", 0.8331, 0.9965, 0.0138], ["N", 0.6649, 0.1653, 0.013], ["N", 0.8372, 0.5012, 0.0146], ["N", 0.9992, 0.8352, 0.0145], ["N", 0.0013, 0.3332, 0.0127], ["Ga", 0.1654, 0.6655, 0.0564], ["Ga", 0.3339, 0.0009, 0.0566], ["Ga", 0.1657, 0.1661, 0.0549], ["Ga", 0.3309, 0.4991, 0.0568], ["Ga", 0.5002, 0.8335, 0.0564], ["Ga", 0.4999, 0.3312, 0.0571], ["Ga", 0.6695, 0.669, 0.0567], ["Ga", 0.8342, 0.9997, 0.0559], ["Ga", 0.6668, 0.1662, 0.0559], ["Ga", 0.8349, 0.5009, 0.0562], ["Ga", 0.9995, 0.8342, 0.0563], ["Ga", 0.0004, 0.3338, 0.0553], ["N", 0.0, 0.5, 0.0701], ["N", 0.1667, 0.8333, 0.0701], ["N", 0.0, 0.0, 0.0701], ["N", 0.1667, 0.3333, 0.0701], ["N", 0.3333, 0.6667, 0.0701], ["N", 0.3333, 0.1667, 0.0701], ["N", 0.5, 0.5, 0.0701], ["N", 0.6667, 0.8333, 0.0701], ["N", 0.5, 0.0, 0.0701], ["N", 0.6667, 0.3333, 0.0701], ["N", 0.8333, 0.6667, 0.0701], ["N", 0.8333, 0.1667, 0.0701], ["Ga", 0.0, 0.5, 0.1125], ["Ga", 0.1667, 0.8333, 0.1125], ["Ga", 0.0, 0.0, 0.1125], ["Ga", 0.1667, 0.3333, 0.1125], ["Ga", 0.3333, 0.6667, 0.1125], ["Ga", 0.3333, 0.1667, 0.1125], ["Ga", 0.5, 0.5, 0.1125], ["Ga", 0.6667, 0.8333, 0.1125], ["Ga", 0.5, 0.0, 0.1125], ["Ga", 0.6667, 0.3333, 0.1125], ["Ga", 0.8333, 0.6667, 0.1125], ["Ga", 0.8333, 0.1667, 0.1125], ["N", 0.1667, 0.6667, 0.1264], ["N", 0.3333, 1.0, 0.1264], ["N", 0.1667, 0.1667, 0.1264], ["N", 0.3333, 0.5, 0.1264], ["N", 0.5, 0.8333, 0.1264], ["N", 0.5, 0.3333, 0.1264], ["N", 0.6667, 0.6667, 0.1264], ["N", 0.8333, 1.0, 0.1264], ["N", 0.6667, 0.1667, 0.1264], ["N", 0.8333, 0.5, 0.1264], ["N", 0.0, 0.8333, 0.1264], ["N", 1.0, 0.3333, 0.1264], ["Ga", 0.1667, 0.6667, 0.1688], ["Ga", 0.3333, 1.0, 0.1688], ["Ga", 0.1667, 0.1667, 0.1688], ["Ga", 0.3333, 0.5, 0.1688], ["Ga", 0.5, 0.8333, 0.1688], ["Ga", 0.5, 0.3333, 0.1688], ["Ga", 0.6667, 0.6667, 0.1688], ["Ga", 0.8333, 1.0, 0.1688], ["Ga", 0.6667, 0.1667, 0.1688], ["Ga", 0.8333, 0.5, 0.1688], ["Ga", 0.0, 0.8333, 0.1688], ["Ga", 1.0, 0.3333, 0.1688], ["N", 0.0, 0.5, 0.1826], ["N", 0.1667, 0.8333, 0.1826], ["N", 0.0, 0.0, 0.1826], ["N", 0.1667, 0.3333, 0.1826], ["N", 0.3333, 0.6667, 0.1826], ["N", 0.3333, 0.1667, 0.1826], ["N", 0.5, 0.5, 0.1826], ["N", 0.6667, 0.8333, 0.1826], ["N", 0.5, 0.0, 0.1826], ["N", 0.6667, 0.3333, 0.1826], ["N", 0.8333, 0.6667, 0.1826], ["N", 0.8333, 0.1667, 0.1826], ["Ga", 0.0, 0.5, 0.225], ["Ga", 0.1667, 0.8333, 0.225], ["Ga", 0.0, 0.0, 0.225], ["Ga", 0.1667, 0.3333, 0.225], ["Ga", 0.3333, 0.6667, 0.225], ["Ga", 0.3333, 0.1667, 0.225], ["Ga", 0.5, 0.5, 0.225], ["Ga", 0.6667, 0.8333, 0.225], ["Ga", 0.5, 0.0, 0.225], ["Ga", 0.6667, 0.3333, 0.225], ["Ga", 0.8333, 0.6667, 0.225], ["Ga", 0.8333, 0.1667, 0.225], ["N", 0.1667, 0.6667, 0.2389], ["N", 0.3333, 1.0, 0.2389], ["N", 0.1667, 0.1667, 0.2389], ["N", 0.3333, 0.5, 0.2389], ["N", 0.5, 0.8333, 0.2389], ["N", 0.5, 0.3333, 0.2389], ["N", 0.6667, 0.6667, 0.2389], ["N", 0.8333, 1.0, 0.2389], ["N", 0.6667, 0.1667, 0.2389], ["N", 0.8333, 0.5, 0.2389], ["N", 0.0, 0.8333, 0.2389], ["N", 1.0, 0.3333, 0.2389], ["H", 0.3333, 1.0, 0.261], ["H", 0.1667, 0.1667, 0.261], ["H", 0.3333, 0.5, 0.261], ["H", 0.5, 0.8333, 0.261], ["H", 0.6667, 0.6667, 0.261], ["H", 0.6667, 0.1667, 0.261], ["H", 0.8333, 0.5, 0.261], ["H", 0.0, 0.8333, 0.261], ["H", 1.0, 0.3333, 0.261], ["O", 0.0168, 0.5444, 0.6465], ["O", 0.2504, 0.5345, 0.7629], ["O", 0.1041, 0.0272, 0.8595], ["O", 0.1069, 0.2024, 0.7541], ["O", 0.3424, 0.0799, 0.8982], ["Al", 0.6492, 0.467, 0.6659], ["O", 0.1353, 0.6917, 0.7032], ["O", 0.8127, 0.131, 0.6436], ["O", 0.1879, 0.8502, 0.9635], ["O", 0.5222, 0.9471, 0.8906], ["O", 0.7967, 0.638, 0.6474], ["Al", 0.4666, 0.0616, 0.8763], ["N", 0.19, 0.8515, 0.6506], ["O", 0.6984, 0.1985, 0.917], ["Al", 0.1965, 0.1431, 0.7301], ["O", 0.583, 0.077, 0.7467], ["Y", 0.3095, 0.885, 0.7313], ["Al", 0.4223, 0.4659, 0.8855], ["Al", 0.8429, 0.5124, 0.9457], ["O", 0.8247, 0.8144, 0.8422], ["Al", 0.69, 0.5589, 0.7706], ["O", 0.3641, 0.2499, 0.7457], ["O", 0.5841, 0.241, 0.8721], ["O", 0.3184, 0.6709, 0.9612], ["O", 0.1997, 0.2014, 0.6949], ["O", 0.9421, 0.8157, 0.8972], ["O", 0.5708, 0.8207, 0.7859], ["O", 0.7886, 0.4759, 0.6908], ["Al", 0.242, 0.5896, 0.7992], ["Y", 0.0042, 0.1892, 0.6729], ["O", 0.1329, 0.9619, 0.7351], ["O", 0.5104, 0.0124, 0.6471], ["Y", 0.3037, 0.3387, 0.7867], ["Al", 0.3147, 0.8175, 0.9486], ["O", 0.3653, 0.9654, 0.8469], ["Y", 0.1974, 0.9534, 0.8174], ["Y", 0.1321, 0.9245, 0.9266], ["O", 0.9121, 0.2784, 0.8428], ["O", 0.8773, 0.3729, 0.7406], ["Al", 0.2418, 0.1492, 0.8809], ["O", 0.9815, 0.0012, 0.6484], ["O", 0.6321, 0.8363, 0.6492], ["N", 0.4945, 0.4834, 0.6511], ["Y", 0.6462, 0.0003, 0.9335], ["Y", 0.8334, 0.3291, 0.883], ["O", 0.6494, 0.8274, 0.9598], ["O", 0.3231, 0.5494, 0.8902], ["O", 0.85, 0.1369, 0.7855], ["O", 0.8752, 0.9607, 0.751], ["Y", 0.5573, 0.2768, 0.9244], ["Y", 0.807, 0.6294, 0.8681], ["Al", 0.9462, 0.854, 0.7426], ["Al", 0.2891, 0.2808, 0.9401], ["Al", 0.6539, 0.9307, 0.8692], ["O", 0.5248, 0.7759, 0.8522], ["Y", 0.1321, 0.3636, 0.8511], ["O", 0.3574, 0.1896, 0.959], ["O", 0.7947, 0.488, 0.9081], ["O", 0.3393, 0.9707, 0.7794], ["Al", 0.9809, 0.0784, 0.7829], ["O", 0.5793, 0.5312, 0.866], ["N", 0.7057, 0.5765, 0.8105], ["Al", 0.8865, 0.7504, 0.8056], ["O", 0.3047, 0.3123, 0.8655], ["O", 0.1094, 0.5581, 0.8588], ["Al", 0.4115, 0.6023, 0.7426], ["N", 0.8013, 0.9672, 0.8945], ["O", 0.6866, 0.3714, 0.9618], ["O", 0.2921, 0.7455, 0.8159], ["Al", 0.4931, 0.4126, 0.7286], ["Al", 0.923, 0.9313, 0.8709], ["Al", 0.0017, 0.5611, 0.8311], ["O", 0.0549, 0.4995, 0.8007], ["O", 0.9896, 0.4958, 0.9569], ["Y", 0.9831, 0.1659, 0.9301], ["O", 0.6529, 0.2171, 0.8064], ["Y", 0.0143, 0.3441, 0.7662], ["O", 0.3486, 0.1633, 0.6478], ["O", 0.1665, 0.147, 0.9148], ["O", 0.0079, 0.9421, 0.7971], ["Y", 0.5961, 0.3588, 0.8333], ["O", 0.7039, 0.0364, 0.6979], ["N", 0.8808, 0.6951, 0.7651], ["O", 0.3068, 0.6613, 0.6504], ["O", 0.832, 0.4691, 0.8471], ["O", 0.9063, 0.3156, 0.6851], ["N", 0.1772, 0.3402, 0.9554], ["Y", 0.3188, 0.7343, 0.8688], ["Y", 0.7965, 0.7979, 0.9354], ["Y", 0.9199, 0.5827, 0.7276], ["O", 0.6464, 0.4078, 0.7463], ["Y", 0.5081, 0.1942, 0.7709], ["O", 0.4563, 0.7636, 0.7252], ["Al", 0.6608, 0.0031, 0.6612], ["O", 0.8275, 0.1348, 0.961], ["O", 0.7, 0.3515, 0.6454], ["Al", 0.3572, 0.0148, 0.6621], ["Y", 0.6663, 0.9352, 0.7444], ["O", 0.1935, 0.3212, 0.6483], ["O", 0.0997, 0.2337, 0.8077], ["O", 0.3992, 0.2333, 0.8081], ["O", 0.8894, 0.766, 0.7088], ["Al", 0.8658, 0.4187, 0.6641], ["Al", 0.3457, 0.3053, 0.669], ["Y", 0.4696, 0.651, 0.6748], ["Y", 0.1722, 0.5161, 0.9283], ["O", 0.3955, 0.0283, 0.6988], ["Al", 0.7862, 0.1783, 0.8176], ["O", 0.3239, 0.5101, 0.8186], ["O", 0.6784, 0.0337, 0.8387], ["Y", 0.7003, 0.2366, 0.7119], ["O", 0.403, 0.5011, 0.7109], ["O", 0.0155, 0.7291, 0.8265], ["O", 0.5131, 0.3493, 0.6932], ["O", 0.9882, 0.9785, 0.956], ["N", 0.8571, 0.6719, 0.9586], ["O", 0.4693, 0.9716, 0.9594], ["Al", 0.1699, 0.6856, 0.6652], ["O", 0.4371, 0.3951, 0.9189], ["Y", 0.9729, 0.8201, 0.6672], ["Y", 0.565, 0.6663, 0.8182], ["Y", 0.4905, 0.9331, 0.8094], ["O", 0.0274, 0.3341, 0.8997], ["O", 0.2419, 0.7649, 0.9137], ["N", 0.5159, 0.5416, 0.7623]]}, "structure_after_r2scan": {"lattice_angstrom": [[9.567, 5.524, 0.0], [-9.567, 5.524, 0.0], [0.0, 0.0, 46.166]], "sites_fractional": [["Ga", 0.0047, 0.5082, 0.6058], ["Ga", 0.171, 0.8392, 0.6094], ["Ga", 0.9976, 0.0019, 0.6085], ["Ga", 0.1736, 0.3357, 0.609], ["Ga", 0.3309, 0.668, 0.6088], ["Ga", 0.3354, 0.1694, 0.6074], ["Ga", 0.4993, 0.5003, 0.6107], ["Ga", 0.6645, 0.8328, 0.6089], ["Ga", 0.5017, 0.0021, 0.6062], ["Ga", 0.6685, 0.3328, 0.606], ["Ga", 0.8253, 0.6609, 0.6079], ["Ga", 0.8319, 0.1636, 0.6052], ["N", 0.1703, 0.6729, 0.5935], ["N", 0.3355, 0.0032, 0.5936], ["N", 0.1667, 0.1662, 0.5941], ["N", 0.3348, 0.5038, 0.5947], ["N", 0.498, 0.8327, 0.5943], ["N", 0.5019, 0.3358, 0.5939], ["N", 0.6628, 0.6671, 0.5944], ["N", 0.8309, 0.9954, 0.5929], ["N", 0.6671, 0.1672, 0.5925], ["N", 0.8351, 0.5013, 0.5928], ["N", 0.9981, 0.8319, 0.5958], ["N", 0.0034, 0.3362, 0.5953], ["Ga", 0.1682, 0.6684, 0.5514], ["Ga", 0.3333, 0.0004, 0.5515], ["Ga", 0.1665, 0.1664, 0.5518], ["Ga", 0.3341, 0.5008, 0.5523], ["Ga", 0.4997, 0.8327, 0.5518], ["Ga", 0.5, 0.3342, 0.5518], ["Ga", 0.6655, 0.6666, 0.5521], ["Ga", 0.8328, 0.9981, 0.5513], ["Ga", 0.6664, 0.1668, 0.5507], ["Ga", 0.8335, 0.5006, 0.551], ["Ga", 0.9997, 0.8331, 0.5526], ["Ga", 0.0013, 0.3339, 0.5519], ["N", 0.0, 0.5, 0.5376], ["N", 0.1667, 0.8333, 0.5376], ["N", 0.0, 0.0, 0.5376], ["N", 0.1667, 0.3333, 0.5376], ["N", 0.3333, 0.6667, 0.5376], ["N", 0.3333, 0.1667, 0.5376], ["N", 0.5, 0.5, 0.5376], ["N", 0.6667, 0.8333, 0.5376], ["N", 0.5, 0.0, 0.5376], ["N", 0.6667, 0.3333, 0.5376], ["N", 0.8333, 0.6667, 0.5376], ["N", 0.8333, 0.1667, 0.5376], ["Ga", 0.0, 0.5, 0.4952], ["Ga", 0.1667, 0.8333, 0.4952], ["Ga", 0.0, 0.0, 0.4952], ["Ga", 0.1667, 0.3333, 0.4952], ["Ga", 0.3333, 0.6667, 0.4952], ["Ga", 0.3333, 0.1667, 0.4952], ["Ga", 0.5, 0.5, 0.4952], ["Ga", 0.6667, 0.8333, 0.4952], ["Ga", 0.5, 0.0, 0.4952], ["Ga", 0.6667, 0.3333, 0.4952], ["Ga", 0.8333, 0.6667, 0.4952], ["Ga", 0.8333, 0.1667, 0.4952], ["N", 0.1667, 0.6667, 0.4814], ["N", 0.3333, 1.0, 0.4814], ["N", 0.1667, 0.1667, 0.4814], ["N", 0.3333, 0.5, 0.4814], ["N", 0.5, 0.8333, 0.4814], ["N", 0.5, 0.3333, 0.4814], ["N", 0.6667, 0.6667, 0.4814], ["N", 0.8333, 1.0, 0.4814], ["N", 0.6667, 0.1667, 0.4814], ["N", 0.8333, 0.5, 0.4814], ["N", 0.0, 0.8333, 0.4814], ["N", 1.0, 0.3333, 0.4814], ["Ga", 0.1667, 0.6667, 0.439], ["Ga", 0.3333, 1.0, 0.439], ["Ga", 0.1667, 0.1667, 0.439], ["Ga", 0.3333, 0.5, 0.439], ["Ga", 0.5, 0.8333, 0.439], ["Ga", 0.5, 0.3333, 0.439], ["Ga", 0.6667, 0.6667, 0.439], ["Ga", 0.8333, 1.0, 0.439], ["Ga", 0.6667, 0.1667, 0.439], ["Ga", 0.8333, 0.5, 0.439], ["Ga", 0.0, 0.8333, 0.439], ["Ga", 1.0, 0.3333, 0.439], ["N", 0.0, 0.5, 0.4251], ["N", 0.1667, 0.8333, 0.4251], ["N", 0.0, 0.0, 0.4251], ["N", 0.1667, 0.3333, 0.4251], ["N", 0.3333, 0.6667, 0.4251], ["N", 0.3333, 0.1667, 0.4251], ["N", 0.5, 0.5, 0.4251], ["N", 0.6667, 0.8333, 0.4251], ["N", 0.5, 0.0, 0.4251], ["N", 0.6667, 0.3333, 0.4251], ["N", 0.8333, 0.6667, 0.4251], ["N", 0.8333, 0.1667, 0.4251], ["Ga", 0.0, 0.5, 0.3827], ["Ga", 0.1667, 0.8333, 0.3827], ["Ga", 0.0, 0.0, 0.3827], ["Ga", 0.1667, 0.3333, 0.3827], ["Ga", 0.3333, 0.6667, 0.3827], ["Ga", 0.3333, 0.1667, 0.3827], ["Ga", 0.5, 0.5, 0.3827], ["Ga", 0.6667, 0.8333, 0.3827], ["Ga", 0.5, 0.0, 0.3827], ["Ga", 0.6667, 0.3333, 0.3827], ["Ga", 0.8333, 0.6667, 0.3827], ["Ga", 0.8333, 0.1667, 0.3827], ["N", 0.1667, 0.6667, 0.3689], ["N", 0.3333, 1.0, 0.3689], ["N", 0.1667, 0.1667, 0.3689], ["N", 0.3333, 0.5, 0.3689], ["N", 0.5, 0.8333, 0.3689], ["N", 0.5, 0.3333, 0.3689], ["N", 0.6667, 0.6667, 0.3689], ["N", 0.8333, 1.0, 0.3689], ["N", 0.6667, 0.1667, 0.3689], ["N", 0.8333, 0.5, 0.3689], ["N", 0.0, 0.8333, 0.3689], ["N", 1.0, 0.3333, 0.3689], ["H", 0.3333, 1.0, 0.3468], ["H", 0.1667, 0.1667, 0.3468], ["H", 0.3333, 0.5, 0.3468], ["H", 0.5, 0.8333, 0.3468], ["H", 0.6667, 0.6667, 0.3468], ["H", 0.6667, 0.1667, 0.3468], ["H", 0.8333, 0.5, 0.3468], ["H", 0.0, 0.8333, 0.3468], ["H", 1.0, 0.3333, 0.3468], ["Ga", 0.9998, 0.4989, 0.9981], ["Ga", 0.1641, 0.8332, 0.0026], ["Ga", 0.9971, 0.995, 0.9973], ["Ga", 0.1648, 0.3312, 0.9962], ["Ga", 0.3324, 0.6653, 0.0008], ["Ga", 0.3336, 0.1656, 0.999], ["Ga", 0.5016, 0.5004, 0.0072], ["Ga", 0.6638, 0.8331, 0.9995], ["Ga", 0.4957, 0.9973, 0.0001], ["Ga", 0.6706, 0.3363, 0.0007], ["Ga", 0.8377, 0.6662, 0.9988], ["Ga", 0.8332, 0.163, 0.9996], ["N", 0.1645, 0.6641, 0.0142], ["N", 0.3342, 0.0025, 0.0145], ["N", 0.1647, 0.1642, 0.012], ["N", 0.3318, 0.4977, 0.0136], ["N", 0.4983, 0.8325, 0.0143], ["N", 0.5002, 0.332, 0.0142], ["N", 0.6686, 0.6679, 0.0139], ["N", 0.8334, 0.996, 0.0138], ["N", 0.6647, 0.1645, 0.0129], ["N", 0.8367, 0.5, 0.0147], ["N", 0.9992, 0.8347, 0.0145], ["N", 0.0007, 0.3328, 0.0126], ["Ga", 0.1653, 0.6655, 0.0562], ["Ga", 0.3339, 0.0008, 0.0564], ["Ga", 0.1655, 0.1659, 0.0548], ["Ga", 0.3308, 0.4991, 0.0566], ["Ga", 0.5002, 0.8336, 0.0562], ["Ga", 0.4999, 0.3313, 0.0569], ["Ga", 0.6692, 0.669, 0.0566], ["Ga", 0.8343, 0.9997, 0.0557], ["Ga", 0.6667, 0.166, 0.0557], ["Ga", 0.8349, 0.5007, 0.0561], ["Ga", 0.9996, 0.8343, 0.0562], ["Ga", 0.0003, 0.3337, 0.0551], ["N", 0.0, 0.5, 0.0701], ["N", 0.1667, 0.8333, 0.0701], ["N", 0.0, 0.0, 0.0701], ["N", 0.1667, 0.3333, 0.0701], ["N", 0.3333, 0.6667, 0.0701], ["N", 0.3333, 0.1667, 0.0701], ["N", 0.5, 0.5, 0.0701], ["N", 0.6667, 0.8333, 0.0701], ["N", 0.5, 0.0, 0.0701], ["N", 0.6667, 0.3333, 0.0701], ["N", 0.8333, 0.6667, 0.0701], ["N", 0.8333, 0.1667, 0.0701], ["Ga", 0.0, 0.5, 0.1125], ["Ga", 0.1667, 0.8333, 0.1125], ["Ga", 0.0, 0.0, 0.1125], ["Ga", 0.1667, 0.3333, 0.1125], ["Ga", 0.3333, 0.6667, 0.1125], ["Ga", 0.3333, 0.1667, 0.1125], ["Ga", 0.5, 0.5, 0.1125], ["Ga", 0.6667, 0.8333, 0.1125], ["Ga", 0.5, 0.0, 0.1125], ["Ga", 0.6667, 0.3333, 0.1125], ["Ga", 0.8333, 0.6667, 0.1125], ["Ga", 0.8333, 0.1667, 0.1125], ["N", 0.1667, 0.6667, 0.1264], ["N", 0.3333, 1.0, 0.1264], ["N", 0.1667, 0.1667, 0.1264], ["N", 0.3333, 0.5, 0.1264], ["N", 0.5, 0.8333, 0.1264], ["N", 0.5, 0.3333, 0.1264], ["N", 0.6667, 0.6667, 0.1264], ["N", 0.8333, 1.0, 0.1264], ["N", 0.6667, 0.1667, 0.1264], ["N", 0.8333, 0.5, 0.1264], ["N", 0.0, 0.8333, 0.1264], ["N", 1.0, 0.3333, 0.1264], ["Ga", 0.1667, 0.6667, 0.1688], ["Ga", 0.3333, 1.0, 0.1688], ["Ga", 0.1667, 0.1667, 0.1688], ["Ga", 0.3333, 0.5, 0.1688], ["Ga", 0.5, 0.8333, 0.1688], ["Ga", 0.5, 0.3333, 0.1688], ["Ga", 0.6667, 0.6667, 0.1688], ["Ga", 0.8333, 1.0, 0.1688], ["Ga", 0.6667, 0.1667, 0.1688], ["Ga", 0.8333, 0.5, 0.1688], ["Ga", 0.0, 0.8333, 0.1688], ["Ga", 1.0, 0.3333, 0.1688], ["N", 0.0, 0.5, 0.1826], ["N", 0.1667, 0.8333, 0.1826], ["N", 0.0, 0.0, 0.1826], ["N", 0.1667, 0.3333, 0.1826], ["N", 0.3333, 0.6667, 0.1826], ["N", 0.3333, 0.1667, 0.1826], ["N", 0.5, 0.5, 0.1826], ["N", 0.6667, 0.8333, 0.1826], ["N", 0.5, 0.0, 0.1826], ["N", 0.6667, 0.3333, 0.1826], ["N", 0.8333, 0.6667, 0.1826], ["N", 0.8333, 0.1667, 0.1826], ["Ga", 0.0, 0.5, 0.225], ["Ga", 0.1667, 0.8333, 0.225], ["Ga", 0.0, 0.0, 0.225], ["Ga", 0.1667, 0.3333, 0.225], ["Ga", 0.3333, 0.6667, 0.225], ["Ga", 0.3333, 0.1667, 0.225], ["Ga", 0.5, 0.5, 0.225], ["Ga", 0.6667, 0.8333, 0.225], ["Ga", 0.5, 0.0, 0.225], ["Ga", 0.6667, 0.3333, 0.225], ["Ga", 0.8333, 0.6667, 0.225], ["Ga", 0.8333, 0.1667, 0.225], ["N", 0.1667, 0.6667, 0.2389], ["N", 0.3333, 1.0, 0.2389], ["N", 0.1667, 0.1667, 0.2389], ["N", 0.3333, 0.5, 0.2389], ["N", 0.5, 0.8333, 0.2389], ["N", 0.5, 0.3333, 0.2389], ["N", 0.6667, 0.6667, 0.2389], ["N", 0.8333, 1.0, 0.2389], ["N", 0.6667, 0.1667, 0.2389], ["N", 0.8333, 0.5, 0.2389], ["N", 0.0, 0.8333, 0.2389], ["N", 1.0, 0.3333, 0.2389], ["H", 0.3333, 1.0, 0.261], ["H", 0.1667, 0.1667, 0.261], ["H", 0.3333, 0.5, 0.261], ["H", 0.5, 0.8333, 0.261], ["H", 0.6667, 0.6667, 0.261], ["H", 0.6667, 0.1667, 0.261], ["H", 0.8333, 0.5, 0.261], ["H", 0.0, 0.8333, 0.261], ["H", 1.0, 0.3333, 0.261], ["O", 0.0172, 0.5467, 0.6467], ["O", 0.2499, 0.537, 0.7627], ["O", 0.1034, 0.0258, 0.8596], ["O", 0.1066, 0.2019, 0.7539], ["O", 0.3426, 0.0801, 0.898], ["Al", 0.6494, 0.4673, 0.6662], ["O", 0.1353, 0.6942, 0.7031], ["O", 0.8125, 0.1303, 0.6438], ["O", 0.1862, 0.8488, 0.9633], ["O", 0.522, 0.9458, 0.8902], ["O", 0.7985, 0.6392, 0.6478], ["Al", 0.4657, 0.0602, 0.8761], ["N", 0.1921, 0.8535, 0.6506], ["O", 0.6988, 0.1967, 0.9172], ["Al", 0.1963, 0.1428, 0.7301], ["O", 0.581, 0.0763, 0.7464], ["Y", 0.3093, 0.8875, 0.7314], ["Al", 0.4207, 0.4648, 0.8856], ["Al", 0.8408, 0.5099, 0.9458], ["O", 0.824, 0.8141, 0.8422], ["Al", 0.6886, 0.5582, 0.771], ["O", 0.3636, 0.2487, 0.7456], ["O", 0.5844, 0.2392, 0.8722], ["O", 0.3156, 0.6694, 0.9612], ["O", 0.1999, 0.2003, 0.6948], ["O", 0.9416, 0.8151, 0.8972], ["O", 0.5647, 0.8187, 0.785], ["O", 0.789, 0.4765, 0.6911], ["Al", 0.2402, 0.5908, 0.7989], ["Y", 0.0053, 0.1903, 0.673], ["O", 0.1322, 0.9616, 0.7351], ["O", 0.5113, 0.0133, 0.6472], ["Y", 0.3023, 0.3387, 0.7864], ["Al", 0.3128, 0.8159, 0.9483], ["O", 0.3648, 0.9662, 0.8467], ["Y", 0.1951, 0.9469, 0.8171], ["Y", 0.1342, 0.9236, 0.9257], ["O", 0.9108, 0.277, 0.8425], ["O", 0.8753, 0.3707, 0.7407], ["Al", 0.2414, 0.1486, 0.8806], ["O", 0.9824, 0.0009, 0.6487], ["O", 0.6315, 0.8358, 0.6494], ["N", 0.4954, 0.4839, 0.6515], ["Y", 0.6447, 0.9976, 0.9329], ["Y", 0.8331, 0.3275, 0.8827], ["O", 0.6505, 0.8264, 0.9599], ["O", 0.3247, 0.5511, 0.8908], ["O", 0.849, 0.1366, 0.7853], ["O", 0.8744, 0.9602, 0.7514], ["Y", 0.5588, 0.2779, 0.9237], ["Y", 0.8046, 0.6281, 0.8678], ["Al", 0.9456, 0.8537, 0.7432], ["Al", 0.2874, 0.2781, 0.9399], ["Al", 0.6538, 0.9283, 0.8687], ["O", 0.5229, 0.7745, 0.8517], ["Y", 0.1308, 0.3612, 0.8503], ["O", 0.3556, 0.1877, 0.9591], ["O", 0.7927, 0.4856, 0.9083], ["O", 0.3388, 0.9706, 0.7793], ["Al", 0.981, 0.0786, 0.7829], ["O", 0.5783, 0.5302, 0.8666], ["N", 0.7042, 0.5756, 0.8109], ["Al", 0.884, 0.7504, 0.806], ["O", 0.3033, 0.312, 0.8656], ["O", 0.1081, 0.5555, 0.8586], ["Al", 0.4113, 0.602, 0.7426], ["N", 0.8017, 0.9679, 0.8944], ["O", 0.6856, 0.3668, 0.9617], ["O", 0.2882, 0.746, 0.8159], ["Al", 0.4929, 0.4123, 0.7289], ["Al", 0.9228, 0.9303, 0.8708], ["Al", 0.9999, 0.5594, 0.8311], ["O", 0.0531, 0.4994, 0.8005], ["O", 0.9896, 0.4966, 0.9571], ["Y", 0.9809, 0.1629, 0.9295], ["O", 0.6501, 0.213, 0.8067], ["Y", 0.0138, 0.3441, 0.7661], ["O", 0.3505, 0.165, 0.6479], ["O", 0.1656, 0.1452, 0.9146], ["O", 0.0075, 0.9421, 0.7974], ["Y", 0.5957, 0.3573, 0.8333], ["O", 0.7033, 0.0368, 0.6979], ["N", 0.8793, 0.6944, 0.7657], ["O", 0.3068, 0.6621, 0.6505], ["O", 0.8308, 0.4675, 0.8472], ["O", 0.9075, 0.3161, 0.6851], ["N", 0.1754, 0.3376, 0.9555], ["Y", 0.3176, 0.7323, 0.8684], ["Y", 0.7964, 0.7955, 0.9354], ["Y", 0.9173, 0.5813, 0.7284], ["O", 0.647, 0.4087, 0.7466], ["Y", 0.5077, 0.1945, 0.7711], ["O", 0.46, 0.7616, 0.7239], ["Al", 0.6611, 0.0028, 0.6613], ["O", 0.8264, 0.1321, 0.9609], ["O", 0.7015, 0.3526, 0.6456], ["Al", 0.3583, 0.0164, 0.6622], ["Y", 0.6657, 0.9353, 0.7442], ["O", 0.1935, 0.3217, 0.6484], ["O", 0.0988, 0.2341, 0.8075], ["O", 0.4014, 0.2377, 0.8078], ["O", 0.8877, 0.7656, 0.7094], ["Al", 0.8671, 0.4206, 0.6646], ["Al", 0.3472, 0.3063, 0.6694], ["Y", 0.4682, 0.6516, 0.6756], ["Y", 0.1714, 0.5135, 0.9279], ["O", 0.3952, 0.0303, 0.6987], ["Al", 0.7852, 0.1765, 0.8174], ["O", 0.3206, 0.51, 0.8184], ["O", 0.6788, 0.031, 0.8383], ["Y", 0.6992, 0.2362, 0.7118], ["O", 0.4009, 0.4979, 0.7112], ["O", 0.0122, 0.7267, 0.8268], ["O", 0.5143, 0.35, 0.6936], ["O", 0.9876, 0.9757, 0.9561], ["N", 0.8488, 0.6662, 0.9591], ["O", 0.4685, 0.9686, 0.9594], ["Al", 0.1705, 0.6872, 0.6653], ["O", 0.4348, 0.3927, 0.9189], ["Y", 0.9743, 0.821, 0.6682], ["Y", 0.5612, 0.6642, 0.8173], ["Y", 0.4889, 0.9326, 0.8094], ["O", 0.0269, 0.3326, 0.8996], ["O", 0.2414, 0.7672, 0.9133], ["N", 0.5143, 0.5401, 0.7626]]}, "definitions": "The barrier for holes is the channel's valence edge less the insulator's, and that for electrons is the insulator's conduction edge less the channel's. By our own rule, the glass's valence edge passes over one filled level for every 20 anions, which in oxides usually puts it 0.2 to 0.7 eV under the highest, and with nitrogen can put it further. Its conduction edge passes over up to as many empty levels that are spread over fewer than ten atoms.", "run_times": ["r²SCAN and HSE06 on the channel's crystal (4 atoms): 11 s on 16 vCPUs (Intel Xeon).", "melt, quench and vibrations of the glass with PET-MAD, 6 runs (112 atoms): 2,210 to 2,856 s each on 4 vCPUs (AMD EPYC).", "r²SCAN relaxation of the glass in the DFT code, 6 runs (112 atoms): 178 to 834 s each on 16 vCPUs (AMD EPYC, Intel Xeon).", "levels of the glass in the DFT code, once with HSE06 and twice with dielectric-dependent PBE0, 6 runs (112 atoms): 197 to 397 s each on 16 vCPUs (AMD EPYC, Intel Xeon).", "melt and quench of the insulator on the channel with PET-MAD, 10 runs (293 atoms): 1,160 to 1,787 s each on 16 vCPUs (AMD EPYC, Intel Xeon).", "r²SCAN relaxation of the stack in the DFT code, 10 runs (383 atoms): 338 to 972 s each on 16 vCPUs (AMD EPYC, Intel Xeon)."]}